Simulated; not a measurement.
{"material": "amorphous SiO₂/largely crystalline HfO₂ with an oxide layer of 50% Lu and 50% Nb", "family": "dipole layers between amorphous silica and largely crystalline hafnia", "design": {"dopant": "Nb", "codopant": "Lu", "share": 50}, "added_cations_1e14_per_cm2": {"Lu": 3.63, "Nb": 3.63}, "method": "Learned potentials made this structure. NEP89 quenched the two films, and PET-MAD relaxed them, and then, with every mass set to 25 u, melted the middle of the stack at 5000 K, held it at 3200 K for 4.5 ps, cooled it to 1400 K in 9 ps and then to 100 K, and relaxed it. r²SCAN at 500 eV (PAW, Γ point, dipole correction) then relaxed it for up to 12 steps, towards 0.12 eV/Å. Atoms tagged 0 stayed where the potentials put them, and those tagged 2 moved as one body. The undoped stacks' and crystalline oxides' values were calculated beforehand in the DFT code, with the same PAW files. A threshold shift is the vacuum step of a blank, which is the same stack with a layer of HfO₂, less this stack's.", "check_against_measurements": "This method missed its check: for six elements, differences between mean shifts were 0.32 V off, where 0.25 was allowed and predicting no change gives 0.44. That supports a large change's direction, and not its size. The other quantities are unchecked. No measured shift was compared for Lu. No measured shift was compared for Nb.", "limits": "There is no silicon channel, gate metal or fixed charge, and the layer was put at the interface by hand. The potentials have no explicit long-range electrostatics. PET-MAD's energies favour large dipoles more than r²SCAN's do, so it probably exaggerates differences between layers. The slab's free faces can set its gap. The melt's height is fixed by an assumed volume for each oxide, which the added thickness mostly repeats.", "note": "This is one small glass. Its step scatters from glass to glass by 0.6 to 1.2 V, depending on the layer, so only the mean of many is a prediction. A state's shares are as the DFT code divides it among the atoms, and another division would give other shares.", "zero_of_the_shifts": "The blank only adds HfO₂ to HfO₂, which should shift nothing, yet its vacuum step lies 0.26 ± 0.05 V from that of the stack with no layer, for an unknown cause. So the zero of these shifts is unsure by about that much, and those from the blank were mostly more negative than the measured ones.", "threshold_shift_of_all_cells_V": {"mean": 0.104, "standard_error": 0.074, "cells": 128, "mean_from_the_stack_with_no_layer": 0.369}, "r2SCAN": {"vacuum_step_hafnia_less_silica_eV": -2.181, "slab_gap_eV": 2.61, "highest_filled_state_shares": {"Si": 0.03, "O": 0.92, "Hf": 0.0, "Nb": 0.0, "Lu": 0.05}, "lowest_empty_state_shares": {"Si": 0.0, "O": 0.32, "Hf": 0.06, "Nb": 0.61, "Lu": 0.0}, "threshold_shift_V": 0.402, "largest_force_left_eV_per_angstrom": 0.062, "dopants": {"Lu": {"effective_coordination_number": 5.04, "oxygen_bond_angstrom": 2.186, "share_of_its_oxygens_on_Si": 0.58, "share_of_its_oxygens_on_Hf": 0.42}, "Nb": {"effective_coordination_number": 4.96, "oxygen_bond_angstrom": 1.945, "share_of_its_oxygens_on_Si": 0.27, "share_of_its_oxygens_on_Hf": 0.68}}, "Si_O_Si_bridges": 41, "oxygens_on_one_Si": 14, "O_O_bonds": 0}, "structure_from_the_learned_potentials": {"cell_angstrom": [10.5, 10.5, 29.0], "elements": "Si O O Si O O O O O O O O O O Si O O O O Si O Si O Si O O O Si O O Si O Si Si O O O O O Si O O Si Si Si Si Si O O O O O O Si Si O O O Si Si Si Si O O O O O O Si Si O O O O O Hf O O Hf Hf O O O Hf Hf O Hf O Hf O O Hf O O O O O O O O O O Hf Hf O Hf O Hf Hf Hf O O Hf O O O O O O O O Hf O O O O O O Hf O O Hf O Hf Hf O Hf O Hf Hf Hf O O O O O O O O Nb O Lu O Nb O O O O O Lu O O Lu O Nb Lu O Nb", "tags": "011000001100101101111111010100100110011011101011111001101100001100000110122221121212221222111222221221211121111121112211121121211222111122212122111111111111111111111111", "positions_angstrom": [[5.218, 5.362, 7.841], [4.008, 6.602, 13.729], [8.235, 3.554, 9.253], [4.324, 3.213, 5.952], [1.137, 1.319, 5.768], [6.629, 0.207, 5.97], [0.399, 10.289, 7.922], [4.559, 6.758, 7.282], [2.661, 3.265, 10.049], [3.753, 9.028, 16.19], [2.836, 3.386, 5.31], [2.194, 7.564, 6.498], [1.178, 8.721, 9.615], [7.838, 1.337, 8.088], [1.787, 4.008, 8.904], [8.905, 5.942, 9.874], [4.456, 1.588, 6.081], [9.18, 8.529, 9.819], [2.515, 8.351, 12.423], [4.494, 5.053, 13.565], [5.366, 5.452, 9.447], [4.09, 10.15, 9.17], [2.912, 0.697, 9.448], [5.55, 0.932, 11.209], [0.028, 6.51, 5.349], [9.642, 2.058, 12.674], [10.154, 7.907, 7.503], [9.405, 7.186, 10.77], [5.563, 3.87, 5.076], [4.366, 4.037, 7.374], [9.708, 3.028, 13.932], [4.326, 9.26, 6.129], [7.028, 4.199, 5.778], [9.343, 4.702, 8.94], [6.334, 0.573, 12.575], [3.38, 8.829, 8.494], [7.637, 2.713, 5.986], [5.004, 10.032, 10.515], [4.133, 1.717, 11.518], [1.472, 2.885, 6.046], [8.252, 6.724, 14.95], [6.735, 6.017, 11.696], [4.009, 7.877, 12.731], [0.607, 7.782, 6.18], [5.64, 10.365, 13.844], [0.201, 0.11, 6.301], [10.282, 1.008, 11.619], [4.507, 4.735, 11.948], [6.063, 5.048, 14.061], [4.437, 0.781, 14.413], [1.371, 1.457, 11.445], [1.792, 2.91, 7.638], [9.182, 0.542, 5.989], [5.313, 5.804, 11.014], [8.053, 1.966, 9.547], [9.522, 5.233, 7.399], [6.638, 1.755, 10.345], [0.232, 4.032, 9.408], [10.381, 8.952, 8.735], [7.81, 1.194, 6.486], [5.103, 0.162, 6.522], [3.623, 8.076, 7.068], [2.272, 5.542, 8.87], [3.352, 4.132, 14.269], [5.194, 0.178, 8.13], [0.514, 9.245, 5.465], [6.644, 5.122, 7.073], [0.252, 3.848, 5.573], [9.777, 5.136, 5.812], [2.734, 1.783, 10.641], [10.248, 10.027, 12.186], [8.309, 4.967, 5.09], [1.427, 2.378, 19.041], [5.272, 8.448, 22.099], [5.274, 5.729, 21.915], [1.776, 6.983, 23.497], [1.775, 5.73, 21.915], [9.059, 2.142, 18.477], [8.816, 5.994, 19.774], [5.27, 1.728, 23.488], [5.487, 9.746, 18.271], [3.521, 0.435, 23.853], [10.246, 8.749, 15.172], [7.022, 9.565, 22.385], [0.023, 4.32, 22.403], [1.77, 3.203, 22.106], [3.312, 7.536, 17.274], [7.019, 2.875, 23.922], [8.769, 1.728, 23.491], [8.772, 3.206, 22.11], [8.864, 4.39, 13.47], [3.22, 3.315, 18.219], [6.673, 1.867, 17.088], [7.022, 8.129, 23.919], [1.766, 0.479, 21.902], [8.776, 5.734, 21.921], [8.769, 0.481, 21.902], [1.774, 8.45, 22.099], [3.556, 4.606, 20.281], [0.02, 2.874, 23.924], [5.271, 0.477, 21.901], [3.872, 1.747, 19.355], [3.522, 4.318, 22.395], [1.915, 0.547, 19.713], [10.406, 4.533, 20.171], [5.179, 5.751, 19.697], [3.524, 8.131, 23.918], [1.67, 6.105, 19.922], [7.103, 3.263, 18.573], [8.173, 0.858, 16.283], [7.007, 7.105, 20.002], [10.13, 0.406, 16.762], [5.273, 6.981, 23.498], [5.221, 4.223, 18.304], [3.522, 9.874, 20.331], [6.893, 1.744, 19.876], [7.019, 0.433, 23.858], [3.526, 5.686, 23.87], [5.495, 7.155, 17.966], [6.7, 10.341, 15.14], [8.935, 2.336, 15.178], [3.523, 9.566, 22.381], [6.952, 4.574, 20.241], [8.062, 9.995, 17.968], [7.023, 5.686, 23.875], [3.35, 7.055, 19.314], [8.773, 8.452, 22.107], [10.467, 7.097, 19.796], [0.067, 3.693, 18.176], [5.273, 3.202, 22.104], [0.03, 5.687, 23.878], [1.769, 1.728, 23.49], [8.62, 4.629, 18.257], [5.253, 0.435, 19.874], [9.831, 7.09, 16.227], [1.791, 4.877, 18.431], [0.024, 9.568, 22.383], [0.018, 0.433, 23.858], [8.775, 6.985, 23.503], [8.673, 0.508, 19.662], [7.022, 4.32, 22.4], [0.021, 10.293, 20.111], [3.52, 2.875, 23.919], [0.027, 8.131, 23.917], [5.111, 8.91, 13.319], [8.48, 7.38, 17.84], [7.083, 9.668, 20.249], [8.792, 7.265, 12.321], [3.792, 2.143, 16.678], [1.59, 4.984, 15.367], [9.332, 1.27, 10.286], [2.703, 2.101, 14.841], [1.64, 3.312, 16.578], [1.045, 9.842, 16.345], [0.435, 6.904, 11.286], [3.012, 5.854, 16.248], [4.413, 7.213, 11.202], [1.224, 7.859, 17.065], [1.71, 0.231, 14.902], [2.254, 7.177, 10.233], [0.763, 3.456, 14.205], [10.499, 5.184, 16.585], [0.422, 8.294, 13.064], [2.081, 10.282, 17.905], [6.916, 8.345, 18.552], [4.844, 0.354, 16.529], [0.716, 6.392, 14.524], [7.738, 5.855, 13.4]]}, "structure_after_r2SCAN": {"cell_angstrom": [10.5, 10.5, 29.0], "elements": "Si O O Si O O O O O O O O O O Si O O O O Si O Si O Si O O O Si O O Si O Si Si O O O O O Si O O Si Si Si Si Si O O O O O O Si Si O O O Si Si Si Si O O O O O O Si Si O O O O O Hf O O Hf Hf O O O Hf Hf O Hf O Hf O O Hf O O O O O O O O O O Hf Hf O Hf O Hf Hf Hf O O Hf O O O O O O O O Hf O O O O O O Hf O O Hf O Hf Hf O Hf O Hf Hf Hf O O O O O O O O Nb O Lu O Nb O O O O O Lu O O Lu O Nb Lu O Nb", "tags": "011000001100101101111111010100100110011011101011111001101100001100000110122221121212221222111222221221211121111121112211121121211222111122212122111111111111111111111111", "positions_angstrom": [[5.218, 5.362, 7.841], [3.991, 6.618, 13.731], [8.187, 3.574, 9.237], [4.324, 3.213, 5.952], [1.137, 1.319, 5.768], [6.629, 0.207, 5.97], [0.399, 10.289, 7.922], [4.559, 6.758, 7.282], [2.61, 3.27, 10.051], [3.488, 9.013, 16.016], [2.836, 3.386, 5.31], [2.194, 7.564, 6.498], [1.173, 8.725, 9.618], [7.838, 1.337, 8.088], [1.745, 4.005, 8.894], [8.85, 5.946, 9.84], [4.456, 1.588, 6.081], [9.163, 8.534, 9.795], [2.461, 8.327, 12.424], [4.425, 5.057, 13.542], [5.322, 5.442, 9.444], [4.074, 10.159, 9.159], [2.885, 0.698, 9.443], [5.507, 0.972, 11.175], [0.028, 6.51, 5.349], [9.553, 1.927, 12.741], [10.154, 7.907, 7.503], [9.354, 7.181, 10.735], [5.563, 3.87, 5.076], [4.366, 4.037, 7.374], [9.614, 3.019, 13.89], [4.326, 9.26, 6.129], [7.028, 4.199, 5.778], [9.312, 4.7, 8.927], [6.299, 0.628, 12.54], [3.38, 8.829, 8.494], [7.637, 2.713, 5.986], [4.977, 10.055, 10.512], [4.083, 1.737, 11.51], [1.472, 2.885, 6.046], [8.08, 6.728, 14.882], [6.669, 6.008, 11.657], [3.964, 7.883, 12.718], [0.607, 7.782, 6.18], [5.582, 10.385, 13.768], [0.201, 0.11, 6.301], [10.233, 0.991, 11.603], [4.407, 4.758, 11.921], [5.994, 4.987, 14.014], [4.323, 0.766, 14.287], [1.324, 1.477, 11.464], [1.792, 2.91, 7.638], [9.182, 0.542, 5.989], [5.238, 5.811, 10.995], [8.013, 1.99, 9.534], [9.522, 5.233, 7.399], [6.581, 1.805, 10.31], [0.194, 4.024, 9.405], [10.381, 8.952, 8.735], [7.81, 1.194, 6.486], [5.103, 0.162, 6.522], [3.623, 8.076, 7.068], [2.232, 5.536, 8.849], [3.258, 4.159, 14.233], [5.194, 0.178, 8.13], [0.514, 9.245, 5.465], [6.644, 5.122, 7.073], [0.252, 3.848, 5.573], [9.777, 5.136, 5.812], [2.683, 1.786, 10.628], [10.225, 9.986, 12.092], [8.309, 4.967, 5.09], [1.116, 2.271, 18.834], [4.962, 8.398, 21.972], [4.963, 5.679, 21.787], [1.465, 6.934, 23.369], [1.464, 5.68, 21.787], [8.737, 2.05, 18.275], [8.528, 5.924, 19.641], [4.96, 1.678, 23.36], [5.211, 9.694, 18.144], [3.21, 0.385, 23.725], [10.079, 8.728, 15.088], [6.711, 9.516, 22.258], [-0.288, 4.271, 22.275], [1.459, 3.153, 21.978], [3.069, 7.576, 17.185], [6.709, 2.826, 23.795], [8.459, 1.678, 23.363], [8.462, 3.157, 21.982], [8.771, 4.346, 13.374], [2.931, 3.24, 18.065], [6.407, 1.878, 16.939], [6.711, 8.08, 23.791], [1.455, 0.43, 21.774], [8.466, 5.684, 21.793], [8.459, 0.431, 21.774], [1.464, 8.4, 21.971], [3.252, 4.562, 20.167], [-0.29, 2.825, 23.796], [4.96, 0.427, 21.773], [3.573, 1.688, 19.227], [3.212, 4.268, 22.267], [1.61, 0.467, 19.571], [10.096, 4.45, 20.038], [4.871, 5.707, 19.568], [3.213, 8.082, 23.79], [1.394, 6.032, 19.79], [6.798, 3.227, 18.439], [8.018, 0.92, 16.255], [6.724, 7.058, 19.89], [9.963, 0.358, 16.724], [4.963, 6.932, 23.37], [4.919, 4.177, 18.192], [3.231, 9.817, 20.218], [6.591, 1.69, 19.73], [6.709, 0.384, 23.73], [3.215, 5.637, 23.742], [5.224, 7.114, 17.859], [6.594, 10.354, 15.085], [8.884, 2.421, 15.218], [3.213, 9.517, 22.254], [6.661, 4.526, 20.118], [7.794, 9.963, 17.852], [6.713, 5.637, 23.748], [3.074, 6.998, 19.22], [8.463, 8.403, 21.98], [10.182, 7.013, 19.669], [-0.214, 3.632, 17.996], [4.962, 3.152, 21.976], [-0.28, 5.638, 23.75], [1.459, 1.678, 23.362], [8.333, 4.569, 18.112], [4.94, 0.38, 19.747], [9.633, 7.057, 16.16], [1.493, 4.785, 18.325], [-0.286, 9.518, 22.256], [-0.293, 0.384, 23.731], [8.465, 6.935, 23.376], [8.365, 0.46, 19.538], [6.712, 4.271, 22.272], [-0.287, 10.244, 19.998], [3.21, 2.826, 23.791], [-0.283, 8.081, 23.789], [5.08, 8.92, 13.258], [8.222, 7.337, 17.745], [6.789, 9.61, 20.123], [8.731, 7.247, 12.283], [3.533, 2.072, 16.544], [1.437, 4.97, 15.281], [9.29, 1.312, 10.29], [2.565, 2.085, 14.63], [1.422, 3.298, 16.44], [0.85, 9.807, 16.217], [0.382, 6.876, 11.248], [2.82, 5.845, 16.228], [4.375, 7.231, 11.193], [0.988, 7.8, 16.977], [1.513, 0.257, 14.809], [2.219, 7.158, 10.225], [0.68, 3.472, 14.058], [10.269, 5.147, 16.45], [0.353, 8.263, 13.014], [1.884, 10.083, 17.847], [6.653, 8.291, 18.436], [4.648, 0.326, 16.394], [0.563, 6.381, 14.457], [7.653, 5.823, 13.332]]}, "run_times": ["melt and quench of 2 cells with the learned potential PET-MAD, 64 runs (168 atoms): 2,389 to 7,216 s each on 4 vCPUs (AMD EPYC, Intel Xeon).", "r²SCAN relaxation, 128 runs (168 atoms): 129 to 948 s each on 16 vCPUs (AMD EPYC, Intel Xeon).", "HSE06 single point, 4 runs (168 atoms): 418 to 875 s each on 16 vCPUs (AMD EPYC, Intel Xeon)."]}